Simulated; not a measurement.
{"formula": "Ti2Cr3Si", "space_group": "P6_3/mmc", "property": "magnetic ground state among collinear orders", "method": {"name": "r²SCAN", "program": "dft", "known_error": "On metals of V to Ni other than oxides and halides in our tests, it told rightly whether a magnet has a net moment or is an antiferromagnet in 82 of 96, made strong magnets' net moments 14% too large on average, and gave moments to 13 of 22 that have no magnetic order. Its competing phases and elements may have used any of our builds. Put on one zero, their energies agreed within 0.13 meV per atom in nine of ten, but about one magnetic run in fifty ended in another state."}, "notes": ["r²SCAN puts the magnetic metals Cr, Fe and Co too low in energy beside many of their compounds, so one that has been made can seem unstable, most of all where that element is among its competing phases."], "values": {"magnetic_order": "none", "kind_of_order_is_decided_in_this_method": true, "net_moment_μB_per_formula_unit": 0.0}, "structure": {"cell": {"a": 4.772, "c": 8.036}, "sites": [["Ti", "4f", "1/3", "2/3", 0.0626], ["Cr", "6h", 0.827, 0.654, 0.25], ["Si", "2a", 0, 0, 0]], "relaxed_in": "r²SCAN", "starting_structure": "a calculated one from the Materials Project"}, "ground_state": {"method": "r²SCAN", "program": "dft", "energy_above_hull_meV_per_atom": 140}, "notes_on_the_results": {"notes": ["No lower state came from starting with parallel or opposed spins."]}}